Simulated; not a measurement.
{"formula": "Ca2IrPdSn4", "space_group": "Amm2", "property": "Mössbauer parameters", "of": {"nucleus": "119Sn"}, "method": {"name": "r²SCAN", "program": "dft", "known_error": "In our tests its isomer shifts missed 27 measured ones by 0.12 mm/s on average, and its splittings were typically a quarter off, and too large for tin(II)."}, "notes": ["The parameters are for atoms at rest. Velocities are for the γ ray of 23.87 keV. The splitting has the sign of eQVzz, for the excited level's tabulated quadrupole moment Q of −132 mb (Stone, IAEA, INDC(NDS)-0833, 2021). A site's number counts its element's sites in the structure's order.", "The isomer shift is against CaSnO₃ or SnO₂, from the density at the nucleus by a straight line that is fitted to the measured shifts of 27 sites. How well it ranks similar crystals hasn't been tested.", "Spin–orbit coupling is left out, which can move the gradients at and beside Ir and Sn. In our tests it moved some heavy elements' by next to nothing, and Bi's in Bi₂Se₃ by over half."], "structure": {"cell": {"a": 7.554, "b": 4.374, "c": 10.986}, "sites": [["Ca", "2a", 0, 0, 0], ["Ca", "2b", 0.5, 0, 0.1355], ["Ir", "2a", 0, 0, 0.2764], ["Pd", "2b", 0.5, 0, 0.8592], ["Sn", "4c", 0.2015, 0, 0.7129], ["Sn", "4c", 0.2936, 0, 0.4248]], "relaxed_in": "r²SCAN", "starting_structure": "a calculated one from the Open Quantum Materials Database"}, "values": {"sites": {"Sn1": {"isomer_shift_mm_per_s": 1.9, "quadrupole_splitting_mm_per_s": -1.39, "Vzz_1e21_V_per_m2": 16.4, "asymmetry": 0.39, "Vzz_axis": "at 79° to its shortest bond (to Ir)"}, "Sn2": {"isomer_shift_mm_per_s": 1.96, "quadrupole_splitting_mm_per_s": -0.93, "Vzz_1e21_V_per_m2": 11.1, "asymmetry": 0.27, "Vzz_axis": "at 69° to its shortest bond (to Ir)"}}, "mean_isomer_shift_mm_per_s": 1.93}, "ground_state": {"method": "r²SCAN", "program": "dft", "energy_above_hull_meV_per_atom": 9, "magnetic_order": "none"}, "notes_on_the_results": {"notes": ["By Löwdin's projections, Sn1's valence shell holds 1.42 s and 2.79 p electrons, of which the p orbital along the axis of Vzz holds 0.81 electrons, and the two across it 0.99 each on average; Sn2's valence shell holds 1.43 s and 2.82 p electrons, of which the p orbital along the axis of Vzz holds 0.85 electrons, and the two across it 0.98 each on average. These counts move charge from anions to cations, so they compare only between sites with like neighbours, and to about 0.03 electron. In our tests an imbalance of under 0.2 electron followed the gradient poorly. In a few test crystals an s electron was worth about +3.6 mm/s of shift, and a p electron −0.4."]}, "run_times": {"this_property": ["r²SCAN single point with electric field gradients, 2 runs (8 atoms): 18 s (960 k-points) and 42 s (2,240 k-points) on 16 vCPUs (AMD EPYC).", "r²SCAN single point (8 atoms, 540 k-points): 55 s on 4 vCPUs (AMD EPYC).", "Together these used 20 vCPU-minutes."]}}